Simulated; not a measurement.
{"formula": "TmZn", "space_group": "Pm-3m", "property": "relaxed structure and ground state", "method": {"name": "LAK", "program": "VASP 6.6.1", "in_general": "The crystal is relaxed with density functional theory in VASP, a plane-wave PAW code, using LAK, a meta-GGA functional, with spin. DFT starts from a learned potential's guess (PET-MAD or PET-OMat) where that lies near the starting structure, and from the starting structure too where the guess goes far. A few collinear magnetic orders are tried wherever a moment survives, and the relaxation keeps the starting symmetry unless such an order lowers it. All this is at 0 K, for perfectly ordered crystals, without zero-point energy, spin–orbit coupling, a Hubbard U or long-range dispersion forces. VASP gives the energies, forces and stresses, and our own optimiser moves the atoms and the cell, with the stress corrected for the finite cutoff.", "caveats": ["Holding 4f in the core can leave false steps in formation energy against La and Lu, which keep it in the valence. We haven't measured them in LAK. A frozen 4f shell overstates the lanthanides' contraction. In our r²SCAN tests against measured cells, insulators' volumes were typically 2% too large with Pr or Nd and 1 to 2% too small with Dy to Tm, against 0.5% too large with Y, La or Lu.", "Our PAW files hold the 4f electrons of Tm in the core, as those of a trivalent ion, so its 4f moments and levels are left out unless a method treats that shell by name."]}, "notes": ["Tm is calculated as trivalent, with its 4f electrons held in the core, so their moment and levels are left out.", "Holding 4f in the core can leave false steps in formation energy against La and Lu, which keep it in the valence. We haven't measured them in LAK. A frozen 4f shell overstates the lanthanides' contraction. In our r²SCAN tests against measured cells, insulators' volumes were typically 2% too large with Pr or Nd and 1 to 2% too small with Dy to Tm, against 0.5% too large with Y, La or Lu."], "values": {"volume_Å3_per_atom": 22.34, "density_g_per_cm3": 8.71, "formation_energy_eV_per_atom": -0.363, "band_gap_eV": 0.0, "magnetic_order_without_4f_moments": "none"}, "structure": {"cell": {"a": 3.549}, "sites": [["Tm", "1a", 0, 0, 0], ["Zn", "1b", 0.5, 0.5, 0.5]], "relaxed_in": "LAK", "starting_structure": "a measured one from the Crystallography Open Database", "before_relaxation": {"space_group": "Pm-3m", "cell": {"a": 3.514}, "sites": [["Tm", "1a", 0, 0, 0], ["Zn", "1b", 0.5, 0.5, 0.5]]}}, "measured": ["Measured at an unlisted temperature: a = 3.514 Å (Sov. J. Contemp. Phys. 25, 24, 1990; COD 1539463). The relaxed volume is 3.0% larger."], "notes_on_the_results": {"notes": ["Relaxed TmZn: space group Pm-3m, 2 atoms in the primitive cell, 22.34 Å³ per atom, 8.71 g/cm³", "Neighbours: Tm has 8 Zn at 3.07 Å and 6 Tm at 3.55 Å. Zn has 8 Tm at 3.07 Å [cube]. The shortest Zn–Zn distance is 3.55 Å.", "Formation energy: −0.363 eV per atom, from hcp Tm (space group P6_3/mmc, with weak ferromagnetic 5d moments in LAK) and hcp Zn (space group P6_3/mmc).", "Magnetism: no moments. No lower state came from starting with parallel spins. The first, coarse run had moments, which died in the relaxation. Tm's 4f moment is left out, since its 4f electrons are held in the core.", "Band gap (LAK): none, so it is a metal. The density of states at the Fermi level, averaged over about 0.1 eV, is 0.64 per eV per atom."]}, "run_times": {"this_calculation": ["The learned potential PET-OMat, first guess at the structure, which DFT may not use (2 atoms): 7 s on 4 vCPUs (Intel Xeon).", "VASP, LAK single point, 3 runs (2 atoms, light settings): from 16 s (108 k-points, spin-polarised) to 28 s (864 k-points, spin-polarised) on 4 vCPUs (Intel Xeon), summing to 60 s.", "The learned potential PET-OMat, finite-difference Hessian to precondition DFT's relaxation, 3 runs (2 atoms): 8 to 9 s each on 4 vCPUs (Intel Xeon), summing to 25 s.", "VASP, LAK relaxation, 3 runs (2 atoms, 3 steps): from 97 s (2,916 k-points) to 1.9 min (1,024 k-points, spin-polarised) on 4 vCPUs (Intel Xeon), summing to 5.3 min.", "VASP, LAK single point with band energies (2 atoms, 11×11×11 k-mesh, bands at 118 k-points): 49 s on 4 vCPUs (Intel Xeon).", "Together these used 31 vCPU-minutes."]}}